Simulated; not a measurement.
{"formula": "Hf2RhPd", "space_group": "C2/m", "property": "plasma frequency and Fermi velocity", "method": {"name": "r²SCAN", "program": "The DFT code and BoltzTraP2 26.3.1", "known_error": "In our tests on 28 metals, its plasma frequencies missed the measured ones by 13% in the median and were mostly too high, most of all in the magnets Fe and FeSn, at 1.7 and 2.6 times the measured."}, "notes": ["BoltzTraP2 interpolated the bands from 2953 irreducible k-points. The sums over the Fermi surface are at 300 K, without spin–orbit coupling. The plasma frequency is Drude's, unscreened. All electrons are taken to have one mean free path λ, which isn't calculated. Correlations that make electrons heavier are left out."], "values": {"plasma_frequency_eV": 3.87, "rms_fermi_velocity_1e5_m_per_s": 4.02, "resistivity_times_mean_free_path_1e-16_ohm_m2": 13.8, "lowest_plasma_frequency_eV": 3.46, "highest_plasma_frequency_eV": 4.14, "resistivity_times_mean_free_path_along_best_axis_1e-16_ohm_m2": 12.6, "resistivity_times_mean_free_path_along_worst_axis_1e-16_ohm_m2": 16.5}, "structure": {"cell": {"a": 13.377, "b": 3.252, "c": 8.776, "beta": 130.76}, "sites": [["Hf", "4i", 0.1379, 0, 0.2564], ["Hf", "4i", 0.1457, 0, 0.7763], ["Rh", "4i", 0.4081, 0, 0.0339], ["Pd", "4i", 0.4098, 0, 0.5347]], "relaxed_in": "r²SCAN", "starting_structure": "a calculated one from the Open Quantum Materials Database"}, "ground_state": {"method": "r²SCAN", "program": "dft", "energy_above_hull_meV_per_atom": 1, "magnetic_order": "none"}, "notes_on_the_results": {"notes": ["The plasma frequency is 4.14 eV along b, 3.98 at 18° from c and 3.46 at 18° from the normal to the bc plane, with a root mean square of 3.87. On their own k-mesh, these sums have 0.64 states per eV and atom at the Fermi level.", "The resistivity times λ is 12.6 × 10⁻¹⁶ Ω m² along b, 13.0 at 9° from c and 16.5 at 9° from the normal to the bc plane, with a harmonic mean of 13.8."]}, "run_times": {"this_property": ["r²SCAN single point with band energies, 9 runs (8 atoms, 288 k-points): from 13 s (bands at 157 k-points) to 34 s (bands at 985 k-points) on 16 vCPUs (AMD EPYC), summing to 3.8 min.", "BoltzTraP2, band interpolation and Boltzmann transport, 4 runs (8 atoms, 6 bands): from 4 s (157 irreducible k-points) to 46 s (2,953 irreducible k-points) on 4 vCPUs (AMD EPYC), summing to 61 s.", "Together these used 64 vCPU-minutes."]}}